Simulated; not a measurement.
{"formula": "CaMg2TeO6", "space_group": "R3", "property": "orbital make-up of the electronic states", "method": {"name": "r²SCAN, with Löwdin's projections of the states", "program": "our DFT code", "known_error": "In our tests on 61 crystals, our DFT code and VASP agreed within 0.05 eV on a centre and 1 point on a share nine times in ten, but another choice of orbitals often changes a share by 10 to 60% of itself, and typically moves a centre by 0.1 eV, or by 0.3 for an early metal's d and 0.7 for a metal's p."}, "notes": ["Our DFT code projects the states on free atoms' orbitals, made orthogonal by Löwdin's method, and our own script averages over energy, so counts and shares are approximate.", "A shell's centre is the mean energy of the middle 80% of its filled states, over all its element's atoms, and its marks are the means around their 10% and 90% points. Its count includes its share of the bonds, so a formally empty shell has one too.", "What a shell has below the lowest energy that is counted, as in the 2s bands of N, O and F, is left out, so its count can be short.", "Energies are from the valence-band top, and states are counted down to −12 eV, or −17 for Te 5s. A shell may have gaps between its marks, so its centre is a mean and needn't be a level. Weight in a distant band can pull a mark far out, and the centre too.", "The shares of the highest filled and the lowest empty state are means over any states that are degenerate with them. Those within 0.3 eV can differ, since a flatter band nearby can outweigh that state.", "The empty d shell of Ca is projected on for the shares, and not for the counts.", "The d shell of Ca is wide enough to take in part of the neighbours' states, so its weight in the filled states can be too high.", "These states are calculated without spin–orbit coupling, which would split Te 5p.", "The remaining notes are on the crystal's structure and ground state.", "The gap in r²SCAN is typically 20 to 30% too narrow, by our tests."], "caution": "Some of these results are doubtful; see the notes after them.", "values": {"filled_shells": {"Te 5s": {"electrons_per_atom": 0.7, "centre_eV": -8.7, "lower_mark_eV": -8.9, "upper_mark_eV": -8.6}, "Te 5p": {"electrons_per_atom": 1.2, "centre_eV": -4.75, "lower_mark_eV": -5.0, "upper_mark_eV": -3.9}, "O 2p": {"electrons_per_atom": 5.2, "centre_eV": -1.84, "lower_mark_eV": -4.7, "upper_mark_eV": -0.2}}, "shares_within_0.3_eV_of_the_valence_band_top_percent": {"O 2p": 97, "Ca 3d": 1, "the rest": 2}, "shares_within_0.3_eV_of_the_conduction_band_bottom_percent": {"O 2p": 33, "Te 5s": 21, "Te 5p": 2, "the rest": 43}, "shares_of_the_highest_filled_state_percent": {"O 2p": 98, "Ca 3d": 1, "the rest": 2}, "shares_of_the_lowest_empty_state_percent": {"O 2p": 29, "Te 5s": 20, "Te 5p": 2, "the rest": 50}}, "structure": {"cell": {"a": 5.295, "c": 14.387}, "sites": [["Ca", "3a", 0, 0, 0], ["Mg", "3a", 0, 0, 0.2115], ["Mg", "3a", 0, 0, 0.7214], ["Te", "3a", 0, 0, 0.5185], ["O", "9b", 0.0248, 0.3436, 0.1175], ["O", "9b", 0.0714, 0.7004, 0.272]], "relaxed_in": "r²SCAN", "starting_structure": "a calculated one from the Alexandria database"}, "ground_state": {"method": "r²SCAN", "program": "our DFT code", "energy_above_hull_meV_per_atom": 49, "magnetic_order": "none"}, "notes_on_the_results": {"notes": ["The rest of the states lies in shells that aren't named, such as most elements' outer s, or in no orbital, as between the atoms. At the conduction-band bottom it is so large that the named shells are a poor description. Most metals' empty p shells aren't projected on, so their neighbours' counts and shares take in part of that weight."]}, "run_times": {"this_property": ["Our DFT code, r²SCAN single point with density of states, 2 runs (10 atoms, 6×6×6 k-mesh, 13×13×13 k-mesh for the density of states): 20 s each on 16 vCPUs (AMD EPYC).", "Of these, the runs added for the analysis of the shells (methods run: r²SCAN) used 5.3 vCPU-minutes.", "Of these, the runs added for the analysis of the band edges (methods run: r²SCAN) used 5.3 vCPU-minutes.", "A calculation may also rest on runs that weren't added for it."]}}